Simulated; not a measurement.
{"formula": "RbLaSeS", "space_group": "R3m", "property": "lattice thermal conductivity", "of": {"temperature_K": 600}, "method": {"name": "the phonons' Boltzmann equation with three-phonon, four-phonon and isotope scattering, and wave-like tunnelling between branches, on forces from r²SCAN+rVV10", "program": "The DFT code, phono3py 4.13 and FourPhonon 1.3, with our own scripts for the force constants", "known_error": "In our test of r²SCAN near 300 K on 44 crystals that are bonded in three dimensions, it lay typically 13% above single crystals' measured values and 50% above polycrystals', and one in ten was off by a factor of 2."}, "notes": ["Se and S are ordered here on sites with like surroundings, over which a real sample may mix them at random. The conductivity is the ordered model's. Scattering by disorder is left out, so the disordered alloy's may be several times lower, above all where it mixes unlike masses.", "The conductivity is a mean over directions, for the perfect lattice as it is at 0 K, whether or not that survives to this temperature.", "The force constants were fitted to the forces in 150 randomly displaced supercells, with Born charges found by perturbation theory with r²SCAN.", "The strongest bonds set the cubic forces' share, which says little of a loosely held atom.", "The carriers' medians are weighted by the heat that each mode carries, and that of the free path needn't be the product of the other two. These medians follow whichever modes still carry the heat, so more scattering can raise them.", "Branches are counted from the lowest at each wavevector.", "The phonons' mesh has 3,969 wavevectors, and a listed mode's share of the heat is that of all its equivalent wavevectors together. The modes nearest Γ also stand for the longer waves that the mesh misses, so their shares, and those of the lowest frequencies, depend on the mesh. The four-phonon rates are sampled at random, so the lifetime and share of a mode that is scattered mostly that way can be far off.", "Tunnelling between branches is in the conductivity, and is left out of the shares of the heat and of the medians.", "Wavevectors q are in the reciprocal axes of the conventional cell.", "The remaining notes are on the crystal's structure and ground state.", "The gap in r²SCAN+rVV10 is typically 20 to 30% too narrow, by our tests."], "caution": "Some of these results are doubtful; see the notes after them.", "structure": {"cell": {"a": 4.366, "c": 23.225}, "sites": [["Rb", "3a", 0, 0, 0], ["La", "3a", 0, 0, 0.495], ["Se", "3a", 0, 0, 0.2333], ["S", "3a", 0, 0, 0.7647]], "relaxed_in": "r²SCAN+rVV10", "starting_structure": "a calculated one from the Open Quantum Materials Database"}, "values": {"conductivity_W_per_m_K": 1.4, "conductivity_by_axis_W_per_m_K": {"a": 1.7, "b": 1.7, "c": 0.91}, "isotopically_pure_conductivity_W_per_m_K": 1.4, "conductivity_in_100_nm_grains_W_per_m_K": 1.2, "conductivity_by_axis_within_one_100_nm_grain_W_per_m_K": {"a": 1.5, "b": 1.5, "c": 0.72}, "frequency_below_which_heat_is_carried_in_100_nm_grains_cm-1": {"50%": 55, "90%": 101}, "percent_of_heat_by_the_lowest_three_branches_in_100_nm_grains": 77, "lattice_thermal_diffusivity_mm2_per_s": 1.1, "isochoric_heat_capacity_MJ_per_m3_K": 1.28, "heat_carriers": {"median_free_path_nm": 9.4, "median_speed_km_per_s": 1.8, "median_lifetime_ps": 4.9, "percent_of_heat_capacity_that_carries_half_the_heat": 3.6}, "frequency_below_which_heat_is_carried_cm-1": {"50%": 51, "90%": 95}, "percent_of_heat_by_frequency_cm-1": {"0 to 20": 15, "20 to 40": 20, "40 to 60": 30, "60 to 80": 18, "80 to 100": 8, "100 to 120": 4, "120 to 140": 1, "over 140": 4}, "percent_of_heat_by_branch": {"1": 31, "2": 28, "3": 21, "4": 4, "5": 8, "6": 2, "7 to 12": 5}, "modes_that_carry_the_most_heat": [{"branch": 3, "at": "q = (1/21, 0, 0)", "equivalent_wavevectors": 6, "frequency_cm-1": 18, "speed_km_per_s": 4.3, "lifetime_ps": 21, "percent_of_heat": 2.4}, {"branch": 1, "at": "q = (0, 1/21, 1/3)", "equivalent_wavevectors": 6, "frequency_cm-1": 14, "speed_km_per_s": 2.3, "lifetime_ps": 71, "percent_of_heat": 2.3}, {"branch": 2, "at": "q = (1/21, 0, 0)", "equivalent_wavevectors": 6, "frequency_cm-1": 10, "speed_km_per_s": 2.6, "lifetime_ps": 44, "percent_of_heat": 1.8}, {"branch": 2, "at": "q = (1/21, 0, 1/3)", "equivalent_wavevectors": 6, "frequency_cm-1": 14, "speed_km_per_s": 2.3, "lifetime_ps": 55, "percent_of_heat": 1.8}, {"branch": 3, "at": "q = (0, 0, 1/3)", "equivalent_wavevectors": 2, "frequency_cm-1": 18, "speed_km_per_s": 3.6, "lifetime_ps": 34, "percent_of_heat": 1.3}, {"branch": 3, "at": "q = (0, 1/21, 1/3)", "equivalent_wavevectors": 6, "frequency_cm-1": 24, "speed_km_per_s": 3.6, "lifetime_ps": 12, "percent_of_heat": 1.0}, {"branch": 1, "at": "q = (1/21, 0, 1/3)", "equivalent_wavevectors": 6, "frequency_cm-1": 12, "speed_km_per_s": 1.9, "lifetime_ps": 45, "percent_of_heat": 1.0}, {"branch": 2, "at": "q = (2/21, 0, 1/3)", "equivalent_wavevectors": 6, "frequency_cm-1": 19, "speed_km_per_s": 2.0, "lifetime_ps": 53, "percent_of_heat": 1.0}], "heat_capacity_weighted_anharmonic_linewidth_percent_of_frequency": 3.6, "that_linewidth_without_four_phonon_scattering_percent": 2.4, "cubic_forces_at_classical_thermal_displacements_percent_of_harmonic": 29, "four_phonon_percent_of_heat_carrying_phonons_scattering": 17, "tunnelling_percent_of_conductivity": 6}, "ground_state": {"method": "r²SCAN+rVV10", "program": "dft", "energy_above_hull_meV_per_atom": 4, "magnetic_order": "none"}, "notes_on_the_results": {"notes": ["The conductivity would be 25% higher without four-phonon scattering, and 3% lower in the relaxation-time approximation.", "Our own correction for the longest sound waves, which phono3py's mesh samples poorly, gives 6% of the conductivity.", "The grains' walls are taken to scatter every phonon. The conductivity in grains includes 0.09 W/(m K) of tunnelling, which was calculated again with the walls' scattering added to the modes' widths. The values by axis within one grain include tunnelling.", "Tunnelling isn't calculated again for the mean values without four-phonon scattering and with one isotope of each element, but is held at 0.09 W/(m K).", "By the fitted force constants, the lowest optical mode at Γ is 72 cm⁻¹, moving the atoms mostly perpendicular to c, with 72% of its kinetic energy on Rb and 24% on La; and the lowest mode of the waves that double the cell, at q = (0, 0, 3/2), is 38 cm⁻¹, moving the atoms mostly perpendicular to c, with 62% of its kinetic energy on La and 27% on Se. Under 40 cm⁻¹ the fit can be off by tens of cm⁻¹, and can hide a weak instability. A mode can be low because its atoms are heavy, so these shares needn't show which atom is held most loosely.", "A separate calculation of its harmonic spectrum, by frozen waves, found no imaginary mode at its own wavevectors."]}, "run_times": {"this_property": ["Drawing of randomly displaced supercells: 1 s on 4 vCPUs (AMD EPYC).", "r²SCAN+rVV10 single point, 72 runs: from 5 s (32 atoms, 6 k-points) to 27 s (32 atoms, 2×2×2 k-mesh) on 16 vCPUs, summing to 17 min.", "r²SCAN+rVV10 single point, 82 runs: from 6 s (16 atoms, 2×2×2 k-mesh) to 68 s (24 atoms, 2×2×2 k-mesh) on 4 vCPUs, summing to 30 min.", "r²SCAN DFPT permittivity and Born charges with their ground state (4 atoms, 108 k-points, further k-points of its own for the field's response): 13 s on 4 vCPUs (AMD EPYC).", "phono3py and FourPhonon, phonon Boltzmann transport with three-phonon scattering and randomly sampled four-phonon processes, after a fit of force constants to given forces (4 atoms, 3,969 three-phonon q-points): 3.0 min on 16 vCPUs (AMD EPYC).", "Together these used 7.2 vCPU-hours."]}}